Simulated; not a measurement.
{"formula": "Ir3Cu", "space_group": "R-3m", "property": "relaxed structure and formation energy", "method": {"name": "r²SCAN", "program": "dft", "known_error": "On alloys and other crystals with few anions or none in our tests, it missed measured formation enthalpies by 0.05 eV per atom and volumes by 1.5% on average."}, "notes": ["A learned potential took the relaxation's first steps, and DFT finished it. No distortion of lower symmetry was looked for, except any that an order of spins or orbitals brings, so the crystal may be unstable against one.", "The values with spin–orbit coupling rest on a further run, with no atom moved. All the others leave it out.", "The hull is built from a list of measured and predicted phases of these elements, in the same method. Most of those were relaxed by a learned potential and then loosely by DFT, which in a few left the potential's cell as it was.", "In our tests the cohesive energies of 22 transition metals missed by 0.4 eV per atom on average, and a compound carries its elements' errors in proportion.", "The states at the Fermi level are averaged over about 0.1 eV.", "A label such as Ir1 counts that element's sites, in the structure's order.", "The formation energy is relative to fcc Ir and fcc Cu.", "Our list of phases has no other structure of this formula, so none was compared."], "values": {"formation_energy_eV_per_atom": 0.042, "energy_above_hull_meV_per_atom": 42, "cohesive_energy_eV_per_atom": 6.27, "band_gap_eV": 0.0, "states_at_fermi_level_per_eV_per_atom": 0.71, "unenhanced_sommerfeld_coefficient_mJ_per_K2_per_mol_of_atoms": 1.67, "density_g_per_cm3": 19.44, "volume_Å3_per_atom": 13.67, "magnetic_order": "none", "formation_energy_with_spin_orbit_eV_per_atom": 0.037, "band_gap_with_spin_orbit_eV": 0.0, "states_at_fermi_level_with_spin_orbit_per_eV_per_atom": 0.75, "dimensions_of_bonding": 3, "is_polar": false, "nearest_neighbours_Å": {"Ir–Cu": 2.63, "Ir–Ir": 2.7}, "neighbours": {"Ir1": "12 Ir at 2.70 Å [cuboctahedron]", "Ir2": "3 Cu at 2.63 Å and 9 Ir at 2.70 Å [cuboctahedron]", "Cu": "6 Ir at 2.63 Å and 6 Cu at 2.70 Å [cuboctahedron]"}, "lowest_mixture_of_other_formulas": [{"formula": "Ir", "share_of_atoms": 0.75}, {"formula": "Cu", "share_of_atoms": 0.25}], "energy_above_that_mixture_meV_per_atom": 42}, "structure": {"cell": {"a": 2.704, "c": 25.906}, "sites": [["Ir", "3a", 0, 0, 0], ["Ir", "6c", 0, 0, 0.2483], ["Cu", "3b", 0, 0, 0.5]], "relaxed_in": "r²SCAN", "before_relaxation": {"source": "a calculated one from the Alexandria database", "space_group": "R-3m", "cell": {"a": 2.728, "c": 26.158}, "sites": [["Ir", "3a", 0, 0, 0], ["Ir", "6c", 0, 0, 0.2486], ["Cu", "3b", 0, 0, 0.5]]}}, "notes_on_the_results": {"notes": ["No lower state came from starting with parallel or opposed spins."]}, "run_times": {"relaxation_and_ground_state": ["The learned potential PET-MAD, first guess at the structure, which DFT may not use (4 atoms): 11 s on 4 vCPUs (AMD EPYC).", "r²SCAN single point, 10 runs: from 6 s (4 atoms, 722 k-points, light settings) to 1.8 min (8 atoms, 361 k-points, spin-polarised, light settings) on 4 vCPUs, summing to 4.1 min.", "r²SCAN single point, 2 runs (8 atoms, 392 k-points, spin-polarised, light settings): 25 to 34 s each on 16 vCPUs.", "r²SCAN relaxation (4 atoms, 784 k-points, 6 steps): 28 s on 4 vCPUs (AMD EPYC).", "r²SCAN relaxation (4 atoms, 4,563 k-points, 6 steps): 32 s on 16 vCPUs (AMD EPYC).", "r²SCAN single point with band energies (4 atoms, 1,024 k-points, bands at 438 k-points): 12 s on 4 vCPUs (AMD EPYC).", "r²SCAN single point with density of states (4 atoms, 2,646 k-points): 13 s on 4 vCPUs (AMD EPYC).", "r²SCAN+SOC single point with density of states (4 atoms, 2,646 k-points): 25 s on 16 vCPUs (AMD EPYC).", "Together these used 52 vCPU-minutes."]}}